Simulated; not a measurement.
{"formula": "Bi2In4S9", "space_group": "P-3c1", "property": "point defect", "of": {"defect": "interstitial H"}, "method": {"name": "r²SCAN supercell at one k-point, searched from several starting structures in PBEsol, corrected for its size, and set against HSE06's band edges", "program": "VASP 6.6.1, with our DFT code for the band edges and the permittivity, and pydefect 0.10.1 for the correction", "known_error": "Hydrogen's levels were 0.07 eV from measured ones on average in eight semiconductors; formation energies were 0.5 eV off for Schottky and Frenkel pairs, nearly all in halides, and a like calculation of neutral oxygen vacancies was 0.8 eV off."}, "notes": ["Charges from +1 to −1 were calculated, in a supercell of 90 atoms whose images lie 11.7 Å apart. There, at one mean-value k-point, away from Γ, VASP relaxed twelve defect structures with PBEsol, and then, with r²SCAN, the best at each charge that the defect held. A relaxation stops, often at its first step in the second functional, once it is predicted to gain under 4 meV more in the first or 8 meV in the second, and that gain is counted. One that runs out of steps may have up to 50 meV left. The size correction (after Kumagai and Oba) uses a static permittivity of 25 to 29 by axis.", "Only its likeliest places were calculated, so a lower one may have been missed. Only the nearest neighbours are listed, so longer bonds may be left out.", "The remaining notes are on the crystal's structure and ground state.", "Without spin–orbit coupling, the gap in r²SCAN of a compound of Pb, Bi or Po can be far wider than the real one, as it is in PbTe and Bi₂Te₃.", "With spin–orbit coupling a gap in r²SCAN is usually too narrow, so it needn't be nearer the real one than the gap without."], "caution": "Some of these results are doubtful; see the notes after them.", "structure": {"cell": {"a": 6.765, "c": 18.208}, "sites": [["Bi", "4c", 0, 0, 0.146], ["In", "4d", "1/3", "2/3", 0.0199], ["In", "4d", "1/3", "2/3", 0.3154], ["S", "6f", 0.32, 0, 0.25], ["S", "12g", 0.0343, 0.3829, 0.919]], "relaxed_in": "r²SCAN", "starting_structure": "a calculated one from the Alexandria database"}, "values": {"host_band_gap_eV": 1.95, "stable_charges": [1, -1], "transition_levels": [{"charges": "+1/-1", "above_valence_band_eV": 1.54, "below_conduction_band_eV": 0.41}], "formation_energy_with_fermi_level_at_valence_band_top_eV": {"+1": -0.12, "-1": 2.96}, "formation_energy_with_fermi_level_in_mid_gap_eV": 0.86, "growth_for_these_energies": {"favours_the_defect": "most", "chemical_potentials_from_elements_at_0_K_eV": {"H": -0.71}, "in_equilibrium_with": ["H₂ gas at 1000 K and 1 bar"]}}, "ground_state": {"method": "r²SCAN", "program": "our DFT code", "energy_above_hull_meV_per_atom": 54, "magnetic_order": "none"}, "notes_on_the_results": {"notes": ["Aligned by the mean electrostatic potential, HSE06's valence-band top lies 0.26 eV below r²SCAN's, and its conduction-band bottom 0.10 eV above r²SCAN's, whose gap is 1.59 eV with the supercell's settings. These values leave out spin–orbit coupling, which narrows the ground state's gap by 0.22 eV. Unless it is said below, a deep level stays put while those edges move, so its depth changes by that edge's shift.", "The level (+1/−1) takes more than one electron at once (negative U), and there the charge 0 lies 0.32 eV higher with its electron self-trapped (and its self-interaction taken out).", "At a charge of +1, it has 1 S at 1.36 Å. At a charge of −1, it has 2 Bi at 1.96 to 2.19 Å.", "These further numbers aren't settled. The distortion that traps the electron costs 0.25 eV, so that its light would peak at 1.61 eV.", "With the Fermi level at the valence-band top, the formation energy is 1.74 eV at a charge of 0. By these runs that charge is never stable.", "H₂ is taken as no richer than at 1000 K and 1 bar, and all else is at 0 K. Steam and hydrogen's other gaseous compounds are counted only as solids at 0 K, so in a crystal that hydrogen reduces easily the true formation energy is higher. With the Fermi level less than 0.12 eV above the valence-band top its energy is below zero, so it would form until it had pushed the Fermi level back.", "The remaining notes are on the crystal's structure and ground state.", "Another structure of this formula, a measured one (COD 2107395) in space group P2_1/m, lies 48 meV per atom below the crystal.", "The ground state's band edges weren't searched for again with spin–orbit coupling, so its gap with that may be too wide."]}, "run_times": {"this_property": ["Our DFT code, r²SCAN single point (30 atoms, 36 k-points): 20 s on 4 vCPUs (AMD EPYC).", "Our DFT code, HSE06 single point with band energies (30 atoms, 36 k-points, bands at 2 k-points): 3.6 min on 32 vCPUs (AMD EPYC).", "Our DFT code, r²SCAN single point with band energies (30 atoms, 36 k-points, bands at 4 k-points): 18 s on 16 vCPUs (AMD EPYC).", "Our DFT code, r²SCAN DFPT Γ-point phonons, permittivity and Born charges with their ground state (30 atoms, 36 k-points, further k-points of its own for the field's response): 2.3 min on 16 vCPUs (AMD EPYC).", "pydefect, finite-size charge corrections, 20 runs: 2 to 10 s each on 4 vCPUs, summing to 59 s.", "Its runs, timed or not, include those on the perfect crystal, and any on an element, but not those behind its hull of competing phases."]}}